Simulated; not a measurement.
{"formula": "C9H20O4S2", "space_group": "P-1", "property": "Bader charges", "method": {"name": "r²SCAN+rVV10, with Bader's analysis of the density", "program": "our DFT code", "known_error": "In our tests on over 100 crystals, our DFT code's and VASP's mean charges of an element differed by 0.01 e in the median, and by about 0.3 e at most, in perchlorates, where our DFT code's match a calculation with all the electrons."}, "notes": ["Sites are numbered by element in the order of the structure's list, and are given only where an element's atoms differ by 0.05 e or more.", "A Bader charge is not an oxidation state: in a salt it's usually smaller, and in an alloy it also counts how the atoms share the space.", "Our own script averages the atoms' charges, and gives any maximum of the density on a bond between two like atoms of a non-metal or metalloid to those atoms.", "The remaining notes are on the crystal's structure and ground state.", "In a crystal of molecules, the gap in r²SCAN+rVV10 was typically 35 to 45% narrower than by G₀W₀ in our tests."], "structure": {"cell": {"a": 5.413, "b": 7.914, "c": 13.654, "alpha": 97.12, "beta": 95.99, "gamma": 90.72}, "sites": [["C", "2i", 0.0274, 0.2505, -0.0003], ["C", "2i", 0.0418, 0.2759, 0.1127], ["C", "2i", 0.176, 0.1567, 0.6037], ["C", "2i", 0.2399, 0.7611, 0.0488], ["C", "2i", 0.2514, 0.7864, 0.1618], ["C", "2i", 0.2707, 0.651, 0.5654], ["C", "2i", 0.3122, 0.2852, 0.1574], ["C", "2i", 0.3355, 0.6769, 0.677], ["C", "2i", 0.4399, 0.171, 0.6555], ["H", "2i", 0.0506, 0.6068, 0.8622], ["H", "2i", 0.0556, 0.8295, 0.8616], ["H", "2i", 0.1237, 0.1348, 0.9745], ["H", "2i", 0.0694, 0.6528, 0.5501], ["H", "2i", 0.1265, 0.355, 0.9738], ["H", "2i", 0.0732, 0.2719, 0.623], ["H", "2i", 0.0747, 0.0476, 0.6231], ["H", "2i", 0.1642, 0.6802, 0.1908], ["H", "2i", 0.1653, 0.9043, 0.1901], ["H", "2i", 0.1839, 0.14, 0.5235], ["H", "2i", 0.2634, 0.5726, 0.7121], ["H", "2i", 0.268, 0.7973, 0.7111], ["H", "2i", 0.3367, 0.6449, 0.0246], ["H", "2i", 0.3391, 0.8669, 0.0239], ["H", "2i", 0.3326, 0.5289, 0.5318], ["H", "2i", 0.3509, 0.7523, 0.5301], ["H", "2i", 0.41, 0.168, 0.1371], ["H", "2i", 0.4149, 0.3929, 0.1366], ["H", "2i", 0.4564, 0.7184, 0.3608], ["H", "2i", 0.4546, 0.9441, 0.3605], ["O", "2i", 0.2308, 0.1667, 0.3237], ["O", "2i", 0.2342, 0.4787, 0.3221], ["O", "2i", 0.3181, 0.0496, 0.8155], ["O", "2i", 0.3195, 0.3625, 0.8142], ["S", "2i", 0.3383, 0.3154, 0.2894], ["S", "2i", 0.433, 0.2003, 0.7863]], "relaxed_in": "r²SCAN+rVV10", "starting_structure": "a measured one from the Crystallography Open Database"}, "values": {"mean_charges_e": {"C": -0.07, "H": 0.06, "O": -1.39, "S": 2.54}, "charges_of_unlike_sites_e": {"C1": 0.03, "C2": 0.02, "C3": -0.03, "C4": 0.03, "C5": -0.17, "C6": 0.0, "C7": -0.18, "C8": -0.17, "C9": -0.18, "H1": 0.03, "H2": 0.04, "H3": 0.02, "H4": 0.06, "H5": 0.02, "H6": 0.05, "H7": 0.05, "H8": 0.1, "H9": 0.1, "H10": 0.04, "H11": 0.11, "H12": 0.1, "H13": 0.01, "H14": 0.01, "H15": 0.03, "H16": 0.01, "H17": 0.08, "H18": 0.08, "H19": 0.11, "H20": 0.1}, "mean_basin_volumes_Å3": {"C": 9.1, "H": 6.2, "O": 17.1, "S": 6.7}}, "ground_state": {"method": "r²SCAN+rVV10", "program": "our DFT code", "energy_above_hull_meV_per_atom": 111, "magnetic_order": "none"}, "notes_on_the_results": {"notes": ["The remaining notes are on the crystal's structure and ground state.", "Its volume ends 7% smaller than in the measured structure from which it began. The calculation leaves out thermal and zero-point expansion."]}, "run_times": {"this_property": ["Our DFT code, r²SCAN+rVV10 single point with Bader charges (70 atoms, 80 k-points): 39 s on 16 vCPUs (AMD EPYC)."]}}